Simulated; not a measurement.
{"formula": "ZnO", "space_group": "F-43m", "property": "surface energy and band edges", "of": {"face": "(3 3 1)", "terminations": ["O, with Zn at 0.26 Å beneath it as cut", "Zn, with O at 0.26 Å beneath it as cut"]}, "method": {"name": "r²SCAN on a slab", "program": "dft"}, "notes": ["The cut breaks 13.3 Zn–O (1.97 Å) bonds per nm², for the two new faces together.", "The slab's two sides differ, so its energy and stress are their means, and any pair of numbers is in the order of the terminations.", "The slab is bare and stoichiometric. A learned potential (PET-OMat) chose its cut.", "The remaining notes are on the crystal's structure and ground state.", "A real form can lie above another if it is made at high pressure or temperature. DFT can also misrank two forms, as r²SCAN puts rutile above anatase, and hcp Co above bcc.", "The gap of an oxide of Zn, Cd, In or tetravalent Sn in r²SCAN is often half the real one."], "caution": "Some of these results are doubtful; see the notes after them.", "values": {"mean_surface_energy_J_per_m2": null, "ionisation_energy_eV": null, "electron_affinity_eV": null}, "structure": {"cell": {"a": 4.553}, "sites": [["Zn", "4a", 0, 0, 0], ["O", "4c", 0.25, 0.25, 0.25]], "relaxed_in": "r²SCAN", "starting_structure": "a calculated one from the Materials Project", "slab": {"atoms": 40, "thickness_A": 20.9, "surface_cell": {"a": 3.22, "b": 7.2, "gamma": 77.1}}}, "ground_state": {"method": "r²SCAN", "program": "dft", "energy_above_hull_meV_per_atom": 9, "magnetic_order": "none"}, "notes_on_the_results": {"notes": ["As cut, the slab seems to have an electric field inside, from a polar cut or from charge that passes between its sides, and it wasn't relaxed. Another termination of this face needn't have one. Such a field tilts a slab's levels, and makes its energy depend on its thickness. So its figures are unreliable, and none is given as a value.", "The remaining notes are on the crystal's structure and ground state.", "The crystal lies 9 meV per atom above another structure of this formula, a measured one (COD 2300450) in space group P6_3mc."], "on_the_method": {"known_error": "None applies, since it gives no value."}}, "run_times": {"this_property": ["The learned potential PET-OMat, first guess at the structure, which DFT may not use (2 atoms): 12 s on 4 vCPUs (AMD EPYC).", "The learned potential PET-OMat, screening and relaxations of candidate slabs, 4 runs (at most 128 atoms): from 22 s (1 face) to 1.7 min (7 faces) on 16 vCPUs, summing to 3.8 min.", "r²SCAN relaxation in a fixed cell (20 atoms, 20 k-points, cell with vacuum, 4 steps): 18 s on 4 vCPUs (AMD EPYC).", "r²SCAN relaxation in a fixed cell, 3 runs (cell with vacuum): from 13 s (28 atoms, 16 k-points, 4 steps) to 16 s (40 atoms, 16 k-points, 2 steps) on 16 vCPUs (AMD EPYC), summing to 44 s.", "r²SCAN single point, 10 runs: from 5 s (2 atoms, 483 k-points) to 34 s (28 atoms, 35 k-points, cell with vacuum) on 4 vCPUs (AMD EPYC), summing to 2.5 min.", "r²SCAN single point, 6 runs: from 11 s (2 atoms, 8,568 k-points) to 1.7 min (40 atoms, 136 k-points, cell with vacuum) on 16 vCPUs (AMD EPYC), summing to 3.6 min.", "r²SCAN single point with band energies, 2 runs (cell with vacuum): 27 s (28 atoms, 35 k-points, bands at 37 k-points) and 28 s (40 atoms, 25 k-points, bands at 28 k-points) on 16 vCPUs (AMD EPYC).", "r²SCAN single point with band energies, 2 runs (2 atoms, bands at 1 k-point): 4 s (9×9×9 k-mesh) and 4 s (7×7×7 k-mesh) on 4 vCPUs (AMD EPYC).", "HSE06 single point (2 atoms, 9×9×9 k-mesh): 5 s on 16 vCPUs (AMD EPYC).", "HSE06 single point, 2 runs (cell with vacuum): 55 s (20 atoms, 12 k-points) and 92 s (28 atoms, 9 k-points) on 16 vCPUs (AMD EPYC).", "Together these used 3.3 vCPU-hours.", "These runs were for 4 cuts of its faces together."]}}